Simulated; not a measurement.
{"formula": "CaBe2As2", "space_group": "P-3m1", "property": "large polarons", "method": {"name": "r²SCAN, by Fröhlich's model and Feynman's solution of it, from the band masses, the Born charges and the vibrations at Γ", "program": "dft", "known_error": "In our tests on six simple semiconductors and halides, the electrons' coupling lay within 20% of the value that follows from measurements in five (listed by Devreese, arXiv:cond-mat/0004497) and was half of it in CuCl (whose measured phonon we took from memory), and holes, edges of d or f bands and compounds of Pb, Bi or Po weren't tested."}, "notes": ["Spin–orbit coupling is left out. Where an edge is made of the levels of As, other than s levels, it can change that carrier's mass severalfold, and the other values change with the mass.", "Masses are in electron masses, at the polar phonons' energy from each band edge, and α is the Fröhlich coupling. The model leaves out short-range forces, which can trap a carrier whatever its α."], "caution": "Some of these results are doubtful; see the notes after them.", "values": {"electron_frohlich_coupling": 0.656, "electron_polaron_binding_meV": 27, "electron_polaron_mass_m_e": 0.5, "hole_frohlich_coupling": 0.427, "hole_polaron_binding_meV": 18, "hole_polaron_mass_m_e": 0.34, "mean_longitudinal_polar_phonon_meV": 41}, "structure": {"cell": {"a": 3.873, "c": 6.788}, "sites": [["Ca", "1a", 0, 0, 0], ["Be", "2d", "1/3", "2/3", 0.3766], ["As", "2d", "1/3", "2/3", 0.7193]], "relaxed_in": "r²SCAN", "starting_structure": "a calculated one from the Materials Project"}, "ground_state": {"method": "r²SCAN", "program": "dft", "energy_above_hull_meV_per_atom": 0, "magnetic_order": "none"}, "notes_on_the_results": {"notes": ["ε∞ is 9.11 and ε₀ is 14.6, and 1/ε∞ − 1/ε₀, as a mean over directions, is 0.0410. The longitudinal polar modes that screen most lie between 24 and 61 meV.", "Electrons, at M: the conductivity mass is 0.41, and α uses ⟨√m⟩² = 0.71. Summed over the polar modes, α is 0.66, and with a mean phonon of 41 meV the length √(ħ/2mω) is 11.4 Å. The polaron is bound by 27.1 meV, and its mass is 0.50. With the band's anisotropy, the coupling adds to the polaron's mass, to first order, as α = 1.06 would in a round band. By direction and band, the masses run from about 0.15 to 9.3 or more, so one mass stands for them only roughly.", "Holes, at Γ: the conductivity mass is 0.31, and α uses ⟨√m⟩² = 0.31, over 2 bands. Summed over the polar modes, α is 0.43, and with a mean phonon of 41 meV the length √(ħ/2mω) is 17.3 Å. The polaron is bound by 17.6 meV, and its mass is 0.34. By direction and band, the masses run from about 0.12 to 0.92 or more, so one mass stands for them only roughly.", "Each band within 0.12 eV of an edge is calculated out to 0.4 Å⁻¹ from it, and interpolated smoothly between the calculated directions. The conductivity mass is from the carriers' mean squared speed in those bands, by Boltzmann's weights. Their kT is set to two fifths of the phonons' energy, so that a parabolic band's current would be carried at that energy.", "For the coupling and the range of masses, a band is taken as a parabola in each direction, which understates α and the polaron's mass where it flattens further out. Where it doesn't reach the phonons' energy, the parabola is fitted where it comes nearest to that, and is rough. In the coupling, a split-off band counts by its Boltzmann factor at 300 K, or is left out if it's over 0.04 eV away and flat in some direction. A polaron's mass is the conductivity mass times the factor that Feynman's whole solution gives for the ellipsoid that best fits its band.", "With so narrow a calculated gap, ε∞ and a light band's mass can be far off, and the polarons' values with them.", "The remaining notes are on the crystal's structure and ground state.", "At its size, the gap in r²SCAN is typically 20 to 40% too narrow, by our tests, and can be under half the real one."]}, "run_times": {"this_property": ["r²SCAN DFPT Γ-point phonons, permittivity and Born charges with their ground state (5 atoms, 196 k-points, 600-point k-mesh for the density and further k-points of its own for the field's response): 75 s on 4 vCPUs (Intel Xeon).", "r²SCAN single point with band energies, 2 runs (5 atoms, 288 k-points): 6 s (bands at 56 k-points) and 8 s (bands at 98 k-points) on 4 vCPUs (Intel Xeon).", "Together these used 5.9 vCPU-minutes."]}}